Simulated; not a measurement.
{"formula": "Sc3MgN", "space_group": "C2/m", "property": "relaxed structure and formation energy", "method": {"name": "r²SCAN", "program": "dft", "known_error": "On compounds other than oxides and halides in our tests, it missed measured formation enthalpies by 0.06 eV per atom and volumes by 1.6% on average. Its competing phases and elements may have used any of our builds. Put on one zero, their energies agreed within 0.13 meV per atom in nine of ten, but about one magnetic run in fifty ended in another state."}, "notes": ["A learned potential took the relaxation's first steps, and DFT finished it. No distortion of lower symmetry was looked for, except any that an order of spins or orbitals brings, so the crystal may be unstable against one.", "The hull is built from a list of measured and predicted phases of these elements, in the same method. Most of those were relaxed by a learned potential and then loosely by DFT, which in a few left the potential's cell as it was.", "In our tests the cohesive energies of 22 transition metals missed by 0.4 eV per atom on average, and a compound carries its elements' errors in proportion.", "The states at the Fermi level are averaged over about 0.1 eV.", "A label such as Sc1 counts that element's sites, in the structure's order.", "The formation energy is relative to hcp Sc (ferromagnetic in r²SCAN, unlike the real metal; the moments lower that metal by about 40 meV per Sc atom), hcp Mg and N₂ molecules."], "caution": "Some of these results are doubtful; see the notes after them.", "values": {"formation_energy_eV_per_atom": -0.828, "energy_above_hull_meV_per_atom": 73, "cohesive_energy_eV_per_atom": 4.54, "band_gap_eV": 0.0, "states_at_fermi_level_per_eV_per_atom": 0.53, "unenhanced_sommerfeld_coefficient_mJ_per_K2_per_mol_of_atoms": 1.24, "density_g_per_cm3": 3.02, "volume_Å3_per_atom": 19.03, "magnetic_order": "ferromagnetic", "kind_of_order_is_decided_in_this_method": false, "net_moment_μB_per_formula_unit": 0.89, "dimensions_of_bonding": 3, "is_polar": false, "nearest_neighbours_Å": {"Sc–N": 2.14, "Sc–Mg": 3.14}, "neighbours": {"Sc1": "2 N at 2.19 and 2.24 Å (96° apart), 9 Sc at 2.97 to 3.36 Å and 3 Mg (2 at 3.23 and 1 at 3.35 Å)", "Sc2": "1 N at 2.14 Å, 7 Sc at 3.11 to 3.36 Å and 5 Mg (2 at 3.14, 1 at 3.24 and 2 at 3.34 Å)", "Sc3": "3 N (2 at 2.26 and 1 at 2.28 Å), 11 Sc at 3.08 to 3.55 Å and 1 Mg at 3.37 Å", "Mg": "9 Sc at 3.14 to 3.37 Å and 3 Mg (1 at 3.22 and 2 at 3.24 Å) [cuboctahedron]", "N": "6 Sc at 2.14 to 2.28 Å [NSc₆ octahedron, angles 84 to 95°]"}, "lowest_mixture_of_other_formulas": [{"formula": "Sc4Mg3", "space_group": "I4/mmm", "share_of_atoms": 0.467, "formation_energy_eV_per_atom": -0.036, "structure_is_from": "Alexandria"}, {"formula": "Sc6N5", "space_group": "C2/m", "share_of_atoms": 0.44, "formation_energy_eV_per_atom": -2.002, "structure_is_from": "Alexandria"}, {"formula": "Sc", "share_of_atoms": 0.093}], "energy_above_that_mixture_meV_per_atom": 69}, "structure": {"cell": {"a": 10.501, "b": 4.507, "c": 8.861, "beta": 114.82}, "sites": [["Sc", "4i", 0.1082, 0, 0.1742], ["Sc", "4i", 0.1305, 0, 0.6918], ["Sc", "4i", 0.36, 0, 0.0621], ["Mg", "4i", 0.3723, 0, 0.5557], ["N", "4i", 0.1216, 0, 0.9289]], "relaxed_in": "r²SCAN", "before_relaxation": {"source": "a calculated one from the Alexandria database", "space_group": "C2/m", "cell": {"a": 10.508, "b": 4.519, "c": 8.877, "beta": 115.13}, "sites": [["Sc", "4i", 0.1084, 0, 0.1765], ["Sc", "4i", 0.1298, 0, 0.6912], ["Sc", "4i", 0.3616, 0, 0.0621], ["Mg", "4i", 0.3726, 0, 0.5565], ["N", "4i", 0.1214, 0, 0.9289]]}}, "notes_on_the_results": {"notes": ["Through its 2 N, Sc1 shares an edge with 1 Sc, and corners with 8 Sc (Sc–N–Sc 90 to 179°). Through its 1 N, Sc2 shares corners with 5 Sc (Sc–N–Sc 90 to 179°). Through its 3 N, Sc3 shares edges with 2 Sc, and corners with 11 Sc (Sc–N–Sc 90 to 174°). That count leaves out Mg.", "The crystal lies 73 meV per atom above another structure of this formula, one from Alexandria in space group Pm-3m. That structure has a formation energy of −0.901 eV per atom and 18.4 Å³ per atom, and is listed with 5 atoms in its primitive cell. On its own mesh of k-points, that structure's gap is zero in r²SCAN.", "The magnetic order is undecided, since the lowest states are too close to rank with confidence. DFT often gives a metal weak moments that the real one lacks, so this one's may not be real."]}, "run_times": {"relaxation_and_ground_state": ["The learned potential PET-MAD, first guess at the structure, which DFT may not use (10 atoms): 8 s on 4 vCPUs (AMD EPYC).", "r²SCAN single point, 2 runs (10 atoms): 15 s (64 k-points, spin-polarised) and 17 s (192 k-points, light settings) on 4 vCPUs (Intel Xeon).", "r²SCAN single point, 16 runs: from 7 s (10 atoms, 192 k-points, spin-polarised, light settings) to 53 s (10 atoms, 480 k-points, spin-polarised) on 16 vCPUs, summing to 6.3 min.", "r²SCAN relaxation, 3 runs (5 steps): from 11 s (10 atoms, 192 k-points) to 42 s (20 atoms, 120 k-points, spin-polarised) on 16 vCPUs (Intel Xeon), summing to 79 s.", "r²SCAN single point with band energies (10 atoms, 512 k-points, bands at 314 k-points, spin-polarised): 34 s on 16 vCPUs (AMD EPYC).", "Together these used 2.2 vCPU-hours."]}}